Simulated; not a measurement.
{"step": "CH3NCHC(CH2)O* → CH3NCC(CH2)O* + H*", "face": "δ-Ni₂Si(100)", "about": "Part of a network of reactions for the thermal atomic layer deposition of Ni2Si on itself. The slab was cut from the crystal at rev-vdW-DF2's lattice (a = 5.016, b = 3.715, c = 7.040 Å), and is 6.9 Å thick, with its lowest 44% of atoms held and Ni outermost. In rev-vdW-DF2 it had the lowest surface energy, by only 1 to 3%, of 57 endings of 9 low-index faces that aren't polar, each in its smallest cell, at chemical potentials midway between those of the film's equilibria with its two neighbouring solids. In rev-vdW-DF2's tests of this slab with Cl, CO and an adatom, a finer k-mesh than the energies' moved an energy of adsorption by up to 0.007 eV (0.5%), a wider cell (where the site was the same) by 0.009 eV (0.7%), and more held layers by 0.07 eV (5.0%), where the percentages are of those energies' mean size. The film is taken to be this form of the crystal, though it may grow in another, or be amorphous.", "method": "Plane-wave PAW DFT in our DFT code. rev-vdW-DF2 made the structures and vibrations, from starts that learned potentials proposed, and r²SCAN+rVV10, optB88-vdW and RPBE are single points on those structures. optB88-vdW is close kin to rev-vdW-DF2, so their agreement shows little, and RPBE has no dispersion, so it binds large fragments too weakly. A star marks what is adsorbed. Each fragment is alone in its cell on a clean face, where a film that grows is crowded and rough. Energies are electronic, with no zero-point energy unless they say so. The slab is Ni48Si24, with its lowest 32 atoms held, in a cell of 1.05 nm² by 25 Å, with a dipole correction. Its k-mesh is 2×2 shifted for structures and 3×3 for energies, which are extrapolated from a Gaussian smearing of 0.2 eV. Each energy had a search for lower electronic states. rev-vdW-DF2's also tested for a magnet, and the other methods have spin only where it found one. Wavenumbers are with the slab held still, so by the reduced mass the stretch of a bond to one of its atoms is too low, by up to about half where that atom is much the lighter. Reactants and products are each at their lowest found, and apart, from runs that aren't among those timed here. Atoms count as bonded within 1.22 times the sum of their covalent radii plus 0.1 Å, and hollows of different stacking aren't told apart.", "search": "The learned potential PET-MAD began 18 scans and 40 guesses with the bonds half made, and refined the lowest, which it also tried at 24 other places. Another learned potential climbed from 32 copies of the lowest tops. DFT tried 2 of the lowest paths, and a lower one may exist. Moves between sites and conformers are taken to be faster than the step. One calculator jumped between all these structures, which is the likely cause of any warning on its trajectory's energy.", "known_errors": ["Against 15 barriers of small molecules on Ru, Rh, Ir and NiAl, derived from measurements (three are those of functionals that match molecular beams, one of them RPBE), the mean absolute error was 0.41 eV (46% of the mean size) in rev-vdW-DF2, 0.50 (55%) in r²SCAN+rVV10, 0.35 (39%) in optB88-vdW and 0.16 (18%) in RPBE. On average rev-vdW-DF2 put the 7 from the gas 0.56 eV (77%) too low, the 5 splittings on the surface 0.29 eV (31%) too low and the 3 recombinations 0.28 eV (22%) too high. In rev-vdW-DF2, 29 differences between them of over 0.2 eV (0.87 on average) were 58% off, and 86% had the right sign. So rev-vdW-DF2 missed our pass mark (0.2 eV and 25%, with differences under 50% off and 85% right in sign). RPBE met it. Trends between faces are barely tested. No measured case had a halogen, a precursor or a large ligand, or was on Mo or a silicide.", "A random 162 steps were searched again on PET-MAD alone, about three times as hard and from another seed. In rev-vdW-DF2 its top was over 0.1 eV lower (about 14% of a typical barrier) in 24, and that much higher in 11. Only 10 of the lower ones were converged saddles that lead to the products, and those were at most 0.5 eV lower.", "As a test of the program alone, VASP made r²SCAN+rVV10 single points on the same structures for 1099 steps of smaller fragments without spin. Its barriers differed from our DFT code's by a mean 0.004 eV (0.6% of their mean size), and by at most 0.03."], "outcome": "The top is a saddle that was converged on DFT's forces, with a negative curvature along its mode. DFT relaxations from its two sides gave the structures before and after it. Those could stop at 0.05 eV/Å, so either may be a shelf and no true minimum.", "top_above_the_reactants_eV": {"rev-vdW-DF2": 0.94, "r²SCAN+rVV10": 0.95, "optB88-vdW": 0.99, "RPBE": 1.07, "range": "0.13 eV, 13% of their mean size (0.05 eV without RPBE)"}, "reaction_energy_eV": {"rev-vdW-DF2": 0.7, "r²SCAN+rVV10": 0.71, "optB88-vdW": 0.81, "RPBE": 0.72, "range": "0.11 eV, 15% of their mean size (0.11 eV without RPBE)", "signs": "agree"}, "rates": {"about": "By transition-state theory, at kT/h over the highest in free energy of the top and the two sides, with no tunnelling, diffusion or count of equivalent paths. Where two fragments meet, a constant is per site, and is to be multiplied by both coverages. The adsorbate's atoms vibrate harmonically on a rigid slab, with imaginary modes and those under 50 cm⁻¹ raised to that, which understates the entropy of what is loosely bound.", "°C": [200, 300, 400], "forward": {"rev-vdW-DF2_zero_point_change_to_the_top_eV": -0.16, "rev-vdW-DF2_prefactor_over_the_top_at_300_°C_per_s": "1.3e+13", "log10_rate_constant_per_s": {"rev-vdW-DF2": [4.7, 6.3, 7.4], "r²SCAN+rVV10": [4.6, 6.2, 7.3], "optB88-vdW": [4.2, 5.8, 7.0], "RPBE": [3.3, 5.1, 6.4], "range": [1.4, 1.2, 1.0], "range_without_RPBE": [0.5, 0.5, 0.4]}}, "backward": {"rev-vdW-DF2_zero_point_change_to_the_top_eV": -0.01, "rev-vdW-DF2_prefactor_over_the_top_at_300_°C_per_s": "3.7e+12", "log10_rate_constant_per_s": {"rev-vdW-DF2": [10.0, 10.5, 10.8], "r²SCAN+rVV10": [10.0, 10.5, 10.8], "optB88-vdW": [10.7, 11.1, 11.3], "RPBE": [8.9, 9.6, 10.0], "range": [1.8, 1.5, 1.3], "range_without_RPBE": [0.7, 0.6, 0.5]}}}, "in_rev-vdW-DF2": {"apart": {"CH3NCHC(CH2)O*": "C to 1 Ni (×3); O to 1 Si; N to 1 Ni and 1 Si", "CH3NCC(CH2)O*": "C to 1 Ni (×2); O to 1 Si; C to 2 Ni; N to 1 Ni and 1 Si", "H*": "H to 2 Ni"}, "along_the_path": {"before": {"eV_against_the_top_on_the_structures_mesh": -0.94, "parting_C6–H7_Å": 1.1, "bonded": "C to 1 Ni (×3); O to 1 Si; N to 1 Ni and 1 Si"}, "top": {"eV_against_the_top_on_the_structures_mesh": 0.0, "parting_C6–H7_Å": 1.75, "bonded": "C to 1 Ni (×2); O to 1 Si; C to 1 Ni and 1 Si; H to 1 Ni; N to 1 Si"}, "after": {"eV_against_the_top_on_the_structures_mesh": -0.34, "parting_C6–H7_Å": 2.9, "bonded": "C to 1 Ni (×2); O to 1 Si; C to 2 Ni; H to 2 Ni; N to 1 Si"}}, "at_the_top": {"bonds_to_the_slab_Å": {"C1–Ni(s)": [2.04], "C4–Ni(s)": [2.04], "O5–Si(s)": [1.75], "C6–Ni(s)": [1.89], "C6–Si(s)": [2.42], "H7–Ni(s)": [1.51], "N8–Si(s)": [1.81]}, "own_bonds_Å": {"C1–C4": 1.4, "C4–O5": 1.4, "C4–C6": 1.48, "C6–N8": 1.36, "N8–C9": 1.46}, "bader_charge_e": -1.65, "bader_charges_e": {"C1": -0.11, "C4": 0.4, "O5": -1.27, "C6": 0.26, "N8": -1.38, "C9": 0.33}, "work_function_eV": {"clean": 4.95, "with_it": 4.51}, "d_band_centre_of_the_bonded_atoms_when_clean_eV": -1.33, "largest_move_of_a_slab_atom_Å": 0.47, "wavenumbers_cm-1": "575i 106 142 149 176 234 253 312 324 351 401 490 525 558 616 696 718 834 869 893 987 1071 1137 1163 1274 1323 1397 1413 1431 1442 1807 2919 2985 3020 3047 3142", "structure_Å": "C1 0.00 0.00 2.06; H2 1.01 0.17 2.45; H3 -0.82 0.55 2.52; C4 -0.30 -1.22 1.44; O5 -1.63 -1.59 1.22; C6 0.67 -2.23 0.98; H7 2.23 -1.67 1.54; N8 0.41 -3.56 1.12; C9 -0.44 -4.13 2.16; H10 -1.51 -3.99 1.92; H11 -0.23 -3.63 3.12; H12 -0.23 -5.20 2.24; Ni(s) -0.05 0.24 0.04; Si(s) -1.90 -1.53 -0.51; Si(s) 0.72 -4.09 -0.58; Ni(s) 2.32 -2.02 0.08"}}, "run_times": ["a search for a fragment's poses with the learned potential PET-MAD (84 atoms): 559 s on 16 vCPUs (AMD EPYC).", "a search for a step's saddles with the learned potential PET-MAD (84 atoms): 782 s on 16 vCPUs (AMD EPYC).", "rev-vdW-DF2 search for a saddle and its ends in our DFT code, with the learned potential PET-MAD choosing the steps (84 atoms): 1,166 s on 16 vCPUs (Intel Xeon).", "rev-vdW-DF2 relaxation of a slab in our DFT code (72 atoms): 23 s on 16 vCPUs (AMD EPYC).", "rev-vdW-DF2 single point on a slab in our DFT code, with a search for lower electronic states, 3 runs (72 to 84 atoms): 17 to 595 s each on 16 vCPUs (AMD EPYC, Intel Xeon).", "r²SCAN+rVV10 single point on a slab in our DFT code, with a search for lower electronic states, 2 runs (72 to 84 atoms): 100 to 142 s each on 16 vCPUs (AMD EPYC).", "optB88-vdW single point on a slab in our DFT code, with a search for lower electronic states, 2 runs (72 to 84 atoms): 37 to 121 s each on 16 vCPUs (AMD EPYC).", "RPBE single point on a slab in our DFT code, with a search for lower electronic states, 2 runs (72 to 84 atoms): 30 to 41 s each on 16 vCPUs (AMD EPYC).", "searches for saddles and their ends with a learned potential, and not DFT (84 atoms): 22 s on one shared H100.", "rev-vdW-DF2 force constants of an adsorbate by finite differences in our DFT code, 2 runs (84 atoms): 496 to 692 s each on 16 vCPUs (AMD EPYC, Intel Xeon)."]}